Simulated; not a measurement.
{"formula": "Na2SrMnBr8", "space_group": "P2/m", "property": "band gap", "method": {"name": "HSE06, without phonons or spin–orbit coupling", "program": "dft", "known_error": "In our tests on 44 magnetic insulators of 3d metals, HSE06 missed the measured gap, mostly an edge of absorption, by 0.7 eV on average, and was usually too wide."}, "notes": ["The least direct gap is taken within one spin.", "HSE06's band edges were sought on its k-mesh, at points where the ground state's bands lie at or near their edges, and where its own levels pointed to a narrower gap. So a place that symmetry doesn't fix is usually taken from those bands, and is only rough.", "HSE06 can hold up moments and open a false gap in a compound that is really a metal, as many with one d electron or a mixed valence are.", "Coordinates of k are in the reciprocal axes of the conventional cell.", "The remaining notes are on the crystal's structure and ground state.", "r²SCAN+U+rVV10 can choose the wrong magnetic order, or give one to a crystal that really has none."], "caution": "The crystal's structure or ground state is in some doubt; see the notes after the results.", "values": {"band_gap_eV": 0.62, "gap_type": "indirect", "valence_top_at": "Γ", "conduction_bottom_at": "near k = (0.17, 0.43, 0.26)", "least_direct_gap_eV": 0.8, "least_direct_gap_at": "Γ", "sizes_of_the_largest_moments_within_atomic_spheres_μB": {"Mn": 3.64, "Br": 0.11}}, "structure": {"cell": {"a": 6.164, "b": 8.56, "c": 7.05, "beta": 108.24}, "sites": [["Na", "2i", 0, 0.2505, 0], ["Sr", "1c", 0, 0, 0.5], ["Mn", "1f", 0, 0.5, 0.5], ["Br", "2m", 0.2847, 0, 0.2182], ["Br", "2n", 0.2322, 0.5, 0.2736], ["Br", "4o", 0.2551, 0.293, 0.7122]], "relaxed_in": "r²SCAN+U+rVV10 (U = 1.7 eV on Mn)", "starting_structure": "a calculated one from the Alexandria database"}, "ground_state": {"method": "r²SCAN+U+rVV10", "program": "dft", "energy_above_hull_meV_per_atom": 109, "band_gap_eV": 0.15, "magnetic_order": "ferromagnetic", "kind_of_order_is_decided_in_this_method": false}, "notes_on_the_results": {"notes": ["Both edges belong to the majority spin.", "The remaining notes are on the crystal's structure and ground state.", "The magnetic order is undecided, since the lowest states are too close to rank with confidence.", "The gap depends on the order: in r²SCAN+U+rVV10 and on the same k-points, another state, with opposed spins and no net moment, has a gap that is 0.12 eV wider."]}, "run_times": {"this_property": ["HSE06 single point with band energies, 3 runs (12 atoms, 24 k-points, bands at 5 k-points, spin-polarised): 34 to 40 s each on 16 vCPUs (Intel Xeon), summing to 1.9 min.", "PBEsol+U single point, 6 runs (12 atoms, 8 k-points, spin-polarised): 7 to 20 s each on 4 vCPUs (Intel Xeon), summing to 80 s.", "PBEsol+U search for the lowest filling of the orbitals (12 atoms, 8 k-points, spin-polarised, light settings): 13 s on 4 vCPUs (Intel Xeon).", "Together these used 36 vCPU-minutes."]}}